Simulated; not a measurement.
{"formula": "SrPoO3·H2O", "space_group": "P2_1/c", "property": "orbital make-up of the electronic states", "method": {"name": "r²SCAN+rVV10, with Löwdin's projections of the states", "program": "our DFT code", "known_error": "In our tests on 61 crystals, our DFT code and VASP agreed within 0.05 eV on a centre and 1 point on a share nine times in ten, but another choice of orbitals often changes a share by 10 to 60% of itself, and typically moves a centre by 0.1 eV, or by 0.3 for an early metal's d and 0.7 for a metal's p."}, "notes": ["Our DFT code projects the states on free atoms' orbitals, made orthogonal by Löwdin's method, and our own script averages over energy, so counts and shares are approximate.", "A shell's centre is the mean energy of the middle 80% of its filled states, over all its element's atoms, and its marks are the means around their 10% and 90% points. Its count includes its share of the bonds, so a formally empty shell has one too.", "What a shell has below the lowest energy that is counted, as in the 2s bands of N, O and F, is left out, so its count can be short.", "Energies are from the valence-band top, and states are counted down to −12 eV. A shell may have gaps between its marks, so its centre is a mean and needn't be a level. Weight in a distant band can pull a mark far out, and the centre too.", "The shares of the highest filled and the lowest empty state are means over any states that are degenerate with them. Those within 0.3 eV can differ, since a flatter band nearby can outweigh that state.", "The rest of the states lies in shells that aren't named, such as most elements' outer s, or in no orbital, as between the atoms. Most metals' empty p shells aren't projected on, so their neighbours' counts and shares take in part of that weight.", "The empty d shell of Sr is projected on for the shares, and not for the counts.", "The d shell of Sr is wide enough to take in part of the neighbours' states, so its weight in the filled states can be too high.", "These states are calculated without spin–orbit coupling, which would split Po 6p.", "The remaining notes are on the crystal's structure and ground state.", "Nearly all the compounds of Po from which the hull is built are copies of like elements' compounds, so a missing competing phase is likelier than usual.", "Without spin–orbit coupling, the gap in r²SCAN+rVV10 of a compound of Pb, Bi or Po can be far wider than the real one, as it is in PbTe and Bi₂Te₃.", "With spin–orbit coupling a gap in r²SCAN+rVV10 is usually too narrow, so it needn't be nearer the real one than the gap without."], "structure": {"cell": {"a": 7.725, "b": 7.106, "c": 8.167, "beta": 106.39}, "sites": [["Sr", "4e", 0.0964, 0.1369, 0.3286], ["Po", "4e", 0.3065, 0.6949, 0.5045], ["O", "4e", 0.062, 0.6953, 0.9499], ["O", "4e", 0.2117, 0.0305, 0.8581], ["O", "4e", 0.2974, 0.5972, 0.7368], ["O", "4e", 0.3562, 0.0598, 0.6091], ["H", "4e", 0.2995, 0.0492, 0.7069], ["H", "4e", 0.4894, 0.0709, 0.6657]], "relaxed_in": "r²SCAN+rVV10", "starting_structure": "a guess, made by putting other elements into another crystal's structure, with its cell estimated from like compounds, by learned potentials and a fit to DFT's volumes"}, "values": {"filled_shells": {"Po 6p": {"electrons_per_atom": 1.9, "centre_eV": -3.37, "lower_mark_eV": -5.2, "upper_mark_eV": -1.4}, "O 2p": {"electrons_per_atom": 5.1, "centre_eV": -1.9, "lower_mark_eV": -5.5, "upper_mark_eV": -0.4}, "H 1s": {"electrons_per_atom": 0.4, "centre_eV": -6.61, "lower_mark_eV": -7.3, "upper_mark_eV": -3.9}}, "shares_within_0.3_eV_of_the_valence_band_top_percent": {"O 2p": 84, "Po 6p": 6, "Sr 4d": 2, "the rest": 8}, "shares_within_0.3_eV_of_the_conduction_band_bottom_percent": {"Po 6p": 52, "O 2p": 26, "Sr 4d": 5, "H 1s": 1, "the rest": 16}, "shares_of_the_highest_filled_state_percent": {"O 2p": 83, "Po 6p": 7, "Sr 4d": 1, "the rest": 9}, "shares_of_the_lowest_empty_state_percent": {"Po 6p": 58, "O 2p": 22, "Sr 4d": 4, "H 1s": 2, "the rest": 14}}, "ground_state": {"method": "r²SCAN+rVV10", "program": "our DFT code", "energy_above_hull_meV_per_atom": 6, "magnetic_order": "none"}, "run_times": {"this_property": ["Our DFT code, r²SCAN+rVV10 single point with density of states, 2 runs (32 atoms, 4×4×4 k-mesh, 448-point k-mesh for the density of states): 2.5 to 2.7 min each on 16 vCPUs (Intel Xeon).", "Of these, the runs added for the analysis of the shells (methods run: r²SCAN+rVV10) used 43 vCPU-minutes.", "Of these, the runs added for the analysis of the band edges (methods run: r²SCAN+rVV10) used 40 vCPU-minutes.", "A calculation may also rest on runs that weren't added for it."]}}